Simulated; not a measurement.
{"formula": "Sr2CoN2", "space_group": "I4/mmm", "property": "electric field gradients and quadrupole couplings", "method": {"name": "r²SCAN", "program": "dft", "known_error": "In our tests on 74 crystals, none a known magnet or with a U, 83 quadrupole couplings lay typically 10% from the measured ones, but small ones can be far off, and in four salts with nearly degenerate d orbitals Fe's Mössbauer splittings were mostly 1.6 to 3 times too large."}, "notes": ["The gradients are for atoms at rest. Vzz is the tensor's principal value of largest size. A coupling is the size of eQVzz/h, for the isotope's tabulated quadrupole moment Q (Stone, IAEA, INDC(NDS)-0833, 2021).", "The gradients are those of the magnetic state, whose order, uneven filling of the orbitals or slight distortion can give a site a gradient or an asymmetry that the structure's symmetry forbids. Where it makes a site's atoms differ, the largest is given. An NQR line leaves out the hyperfine field of that order, which would split it.", "The remaining notes are on the crystal's structure and ground state.", "r²SCAN can choose the wrong magnetic order, or give one to a crystal that really has none."], "caution": "The crystal's structure or ground state is in some doubt; see the notes after the results.", "values": {"sites": {"Sr": {"Vzz_1e21_V_per_m2": 6.79, "asymmetry": 0.06, "isotope": "87Sr", "quadrupole_coupling_size_MHz": 50.1, "highest_NQR_line_MHz": 8.34}, "Co": {"Vzz_1e21_V_per_m2": -25.9, "asymmetry": 0.04, "Vzz_axis": "along c (towards a neighbouring N)", "isotope": "59Co", "quadrupole_coupling_size_MHz": 263, "highest_NQR_line_MHz": 56.3}, "N": {"Vzz_1e21_V_per_m2": -2.16, "asymmetry": 0.02, "isotope": "14N", "quadrupole_coupling_size_MHz": 1.07, "highest_NQR_line_MHz": 0.805}}}, "structure": {"cell": {"a": 3.829, "c": 12.648}, "sites": [["Sr", "4e", 0, 0, 0.3484], ["Co", "2a", 0, 0, 0], ["N", "4e", 0, 0, 0.1402]], "relaxed_in": "r²SCAN", "starting_structure": "a calculated one from the Materials Project"}, "ground_state": {"method": "r²SCAN", "program": "dft", "energy_above_hull_meV_per_atom": 0, "magnetic_order": "antiferromagnetic"}, "notes_on_the_results": {"notes": ["By Löwdin's projections, Co's d orbitals hold 7.30 electrons, and dxy + dx²−y² − (dxz + dyz)/2 − dz² is +0.05, with z along the axis of Vzz. These counts move charge from anions to cations, so they compare only between sites with like neighbours, and to about 0.03 electron. A positive imbalance makes Vzz more positive, but uneven p orbitals, which aren't counted, often outweigh it.", "The remaining notes are on the crystal's structure and ground state.", "Without a U, the gap in r²SCAN of a compound with moments on an open d shell can be several times too narrow."]}, "run_times": {"this_property": ["r²SCAN single point with electric field gradients (10 atoms, 225 k-points, spin-polarised): 11 s on 16 vCPUs (AMD EPYC).", "r²SCAN single point (10 atoms, 225 k-points, spin-polarised): 11 s on 16 vCPUs (AMD EPYC).", "Together these used 5.9 vCPU-minutes."]}}